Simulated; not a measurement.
{"formula": "MoO3", "space_group": "Pc", "property": "electronic permittivity and Born charges", "method": {"name": "HSE06 perturbation theory, with the ions held, on the structure from r²SCAN+rVV10", "program": "dft", "known_error": "In our tests of HSE06 on 19 crystals without moments, the electronic permittivity was typically 2% from the measured one, and at worst 35% too low."}, "notes": ["The indices and the reflectance, at normal incidence, hold well below the gap and above the vibrations, and the polarisability is by Clausius and Mossotti's relation. A single permittivity is a mean over directions, and the single index and the reflectance follow from the mean electronic permittivity. The principal indices are listed lowest first, and the birefringence is their spread.", "Tensors have x along a and y in the plane of a and b, and a Born tensor is that of the atom at its site's listed position, with a row for each direction of the field. An element's sites are numbered in the structure's order.", "The structure's stability wasn't tested in HSE06.", "The remaining notes are on the crystal's structure and ground state.", "The gap in r²SCAN+rVV10 is typically 20 to 30% too narrow, by our tests."], "caution": "The crystal's structure or ground state is in some doubt; see the notes after the results.", "structure": {"cell": {"a": 7.474, "b": 5.168, "c": 5.364, "beta": 90.73}, "sites": [["Mo", "2a", 0, 0.2684, 0], ["Mo", "2a", 0.4997, 0.2498, 0.0074], ["O", "2a", 0.0689, 0.452, 0.6666], ["O", "2a", -0.018, 0.0423, 0.2409], ["O", "2a", 0.2742, 0.1612, -0.0282], ["O", "2a", 0.5693, -0.0465, 0.7526], ["O", "2a", 0.4804, 0.548, 1.1624], ["O", "2a", 0.7732, 0.3379, 0.942]], "relaxed_in": "r²SCAN+rVV10", "starting_structure": "a calculated one from the Alexandria database"}, "values": {"electronic_permittivity": 5.02, "refractive_index": 2.24, "principal_refractive_indices": [2.083, 2.306, 2.325], "birefringence": 0.242, "reflectance_below_the_gap": 0.147, "electronic_polarisability_Å3_per_formula_unit": 7.08, "electronic_permittivity_tensor": [[5.0, 0, 0.52], [0, 5.32, 0], [0.52, 0, 4.75]], "born_charges_e": [{"site": "Mo1", "mean": 7.57, "tensor": [[7.42, -0.83, 1.35], [1.46, 8.26, -0.92], [1.22, 0.4, 7.01]]}, {"site": "Mo2", "mean": 7.4, "tensor": [[7.4, 1.24, 1.03], [-1.2, 8.15, -0.94], [1.2, 1.0, 6.64]]}, {"site": "O1", "mean": -2.58, "tensor": [[-1.16, 0.64, -0.45], [0.47, -3.58, 2.27], [-0.23, 2.11, -3.0]]}, {"site": "O2", "mean": -2.49, "tensor": [[-0.89, 0.32, -0.26], [0.02, -3.71, 2.58], [-0.05, 2.17, -2.89]]}, {"site": "O3", "mean": -2.46, "tensor": [[-5.34, -0.26, -0.44], [-0.21, -1.03, -0.02], [-0.89, -0.28, -1.02]]}, {"site": "O4", "mean": -2.49, "tensor": [[-1.17, -0.51, -0.58], [-0.41, -3.33, -2.42], [-0.3, -2.08, -2.96]]}, {"site": "O5", "mean": -2.46, "tensor": [[-0.9, -0.33, -0.21], [-0.03, -3.81, -2.18], [-0.07, -1.97, -2.67]]}, {"site": "O6", "mean": -2.48, "tensor": [[-5.37, 0.11, -0.46], [0.01, -0.94, 0.15], [-0.89, 0.05, -1.13]]}]}, "measured": ["Measured on MoO3 (Pnma): electronic permittivity 5 (300 K, average over directions).", "Measured on MoO3 (Pnma): electronic permittivity 5.31.", "Measured on MoO3 (Pnma): electronic permittivity 5.7.", "Measured on MoO3 (Pnma): refractive index 2.3."], "ground_state": {"method": "r²SCAN+rVV10", "program": "dft", "energy_above_hull_meV_per_atom": 17, "magnetic_order": "none"}, "notes_on_the_results": {"notes": ["The remaining notes are on the crystal's structure and ground state.", "The crystal's relaxation moved far from the starting structure.", "The crystal's strongest bonds, judged by their lengths, formed layers before its relaxation, and now form a three-dimensional network.", "The crystal lies 17 meV per atom above another structure of this formula, in space group P2_1/c."]}, "run_times": {"this_property": ["HSE06 single point (16 atoms, 24 k-points): 17 s on 16 vCPUs (AMD EPYC).", "HSE06 DFPT permittivity and Born charges with their ground state (16 atoms, 24 k-points, further k-points of its own for the field's response): 77 s on 16 vCPUs (AMD EPYC).", "Together these used 25 vCPU-minutes."]}}